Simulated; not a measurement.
{"formula": "Hf2MnZn", "space_group": "P4/mmm", "property": "orbital make-up of the electronic states", "method": {"name": "r²SCAN, with Löwdin's projections of the states", "program": "our DFT code", "known_error": "In our tests on 61 crystals, our DFT code and VASP agreed within 0.05 eV on a centre and 1 point on a share nine times in ten, but another choice of orbitals often changes a share by 10 to 60% of itself, and typically moves a centre by 0.1 eV, or by 0.3 for an early metal's d and 0.7 for a metal's p."}, "notes": ["Our DFT code projects the states on free atoms' orbitals, made orthogonal by Löwdin's method, and our own script averages over energy, so counts and shares are approximate.", "A shell's centre is the mean energy of the middle 80% of its filled states, over all its element's atoms, and its marks are the means around their 10% and 90% points. Its count includes its share of the bonds, so a formally empty shell has one too.", "In our tests against measurement (in arXiv:1505.05245 and arXiv:2007.11150), r²SCAN put the d states of Zn and Cd 1.6 to 3.2 eV too high.", "Energies are from the Fermi level, and states are counted down to −12 eV, or −17 for Hf 5d and Zn 3d. A shell may have gaps between its marks, so its centre is a mean and needn't be a level. Weight in a distant band can pull a mark far out, and the centre too.", "Densities of states are of both spins, and are converged to about 5%, except beside narrow peaks and in dips. Those at the Fermi level are averaged over about 0.1 eV, so beside a steep edge they take in its tail.", "The rest of the states lies in shells that aren't named, such as most elements' outer s, or in no orbital, as between the atoms. Most metals' empty p shells aren't projected on, so their neighbours' counts and shares take in part of that weight.", "These states are calculated without spin–orbit coupling, which would split Hf 5d.", "The remaining notes are on the crystal's structure and ground state.", "r²SCAN can give a metal moments that are too large, or that the real one lacks, and can choose the wrong order."], "caution": "The crystal's structure or ground state is in some doubt; see the notes after the results.", "structure": {"cell": {"a": 4.721, "c": 3.199}, "sites": [["Hf", "2e", 0, 0.5, 0.5], ["Mn", "1a", 0, 0, 0], ["Zn", "1c", 0.5, 0.5, 0]], "relaxed_in": "r²SCAN", "starting_structure": "a calculated one from the Alexandria database"}, "values": {"filled_shells": {"Hf 5d": {"electrons_per_atom": 3.3, "centre_eV": -2.01, "lower_mark_eV": -4.7, "upper_mark_eV": -0.4}, "Mn 3d": {"electrons_per_atom": 5.7, "centre_eV": -2.42, "lower_mark_eV": -3.5, "upper_mark_eV": -0.6}, "Zn 3d": {"electrons_per_atom": 9.9, "centre_eV": -7.36, "lower_mark_eV": -7.5, "upper_mark_eV": -7.2}}, "states_at_the_fermi_level_per_eV_per_atom": 0.73, "mean_states_per_eV_per_atom_in_ranges_from_the_fermi_level": {"−1.5 to 0 eV": 0.82, "−0.3 to 0 eV": 0.85, "0 to 0.3 eV": 0.6, "0 to 1.5 eV": 0.75}, "shares_at_the_fermi_level_percent": {"Hf 5d": 44, "Mn 3d": 33, "the rest": 23}, "states_at_the_fermi_level_per_eV_per_atom_of_its_element": {"Hf 5d": 0.64, "Mn 3d": 0.96, "Zn 3d": 0.013}}, "ground_state": {"method": "r²SCAN", "program": "our DFT code", "energy_above_hull_meV_per_atom": 96, "magnetic_order": "ferromagnetic"}, "notes_on_the_results": {"notes": ["Within 1.5 eV of the Fermi level the density of states, per eV and atom and averaged over about 0.1 eV, is highest (1.22) at −0.70 eV. It stays above half of that from −1.28 to +0.13 eV. Within 1.5 eV of the Fermi level it is lowest (0.39) at +0.95 eV.", "The remaining notes are on the crystal's structure and ground state.", "Another structure of this formula, one from OQMD in space group P4/mmm too but with its atoms arranged differently, lies 46 meV per atom below the crystal."]}, "run_times": {"this_property": ["Our DFT code, r²SCAN single point with density of states (4 atoms, 704 k-points, 4,116-point k-mesh for the density of states, spin-polarised): 2.2 min on 4 vCPUs (Intel Xeon)."]}}